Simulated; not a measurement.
{"formula": "Ac2MgTiS6", "space_group": "C2/m", "property": "electric field gradients and quadrupole couplings", "method": {"name": "r²SCAN", "program": "dft", "known_error": "In our tests on 74 crystals, 83 quadrupole couplings of various elements lay typically 10% from the measured ones, and within 25% four times in five, though small ones can be far off."}, "notes": ["The gradients are for atoms at rest. Vzz is the tensor's principal value of largest size. A coupling is the size of eQVzz/h, for the isotope's tabulated quadrupole moment Q (Stone, IAEA, INDC(NDS)-0833, 2021). A site's number counts its element's sites in the structure's order.", "We haven't compared a gradient at Ac with measurement, so the known error doesn't cover it.", "The values leave out spin–orbit coupling.", "The remaining notes are on the crystal's structure and ground state.", "The gap in r²SCAN is typically 20 to 30% too narrow, by our tests."], "caution": "Some of these results are doubtful; see the notes after them.", "values": {"sites": {"Mg": {"Vzz_1e21_V_per_m2": 0.191, "asymmetry": 0.62, "isotope": "25Mg", "quadrupole_coupling_size_MHz": 0.917, "highest_NQR_line_MHz": 0.258}, "Ac": {"Vzz_1e21_V_per_m2": -17.1, "asymmetry": 0.92}, "Ti": {"Vzz_1e21_V_per_m2": -0.46, "asymmetry": 0.47, "Vzz_axis": "at 44° to its shortest bond (to S)", "isotope": "49Ti", "quadrupole_coupling_size_MHz": 2.76, "highest_NQR_line_MHz": 0.578}, "S1": {"Vzz_1e21_V_per_m2": -2.57, "asymmetry": 0.49, "isotope": "33S", "quadrupole_coupling_size_MHz": 4.31, "highest_NQR_line_MHz": 2.24}, "S2": {"Vzz_1e21_V_per_m2": 1.74, "asymmetry": 0.34, "isotope": "33S", "quadrupole_coupling_size_MHz": 2.93, "highest_NQR_line_MHz": 1.49}}}, "structure": {"cell": {"a": 11.789, "b": 6.735, "c": 6.976, "beta": 125.28}, "sites": [["Mg", "2a", 0, 0, 0], ["Ac", "4i", 0.2495, 0, 0.7351], ["Ti", "2d", 0, 0.5, 0.5], ["S", "4i", 0.257, 0, 0.167], ["S", "8j", 0.0502, 0.2521, 0.308]], "relaxed_in": "r²SCAN", "starting_structure": "a calculated one from the Alexandria database"}, "ground_state": {"method": "r²SCAN", "program": "dft", "energy_above_hull_meV_per_atom": 22, "magnetic_order": "none"}, "notes_on_the_results": {"notes": ["Where the asymmetry is near 1, Vzz's sign and axis say little."]}, "run_times": {"this_property": ["r²SCAN single point with electric field gradients (10 atoms, 192 k-points): 32 s on 4 vCPUs (Intel Xeon)."]}}